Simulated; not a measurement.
{"formula": "Ba3OTe2", "space_group": "Pnma", "property": "lattice thermal conductivity", "of": {"temperature_K": 600}, "method": {"name": "the phonons' Boltzmann equation with three-phonon, four-phonon and isotope scattering, and wave-like tunnelling between branches, on forces from r²SCAN+rVV10", "program": "The DFT code, phono3py 4.13 and FourPhonon 1.3, with our own scripts for the force constants", "known_error": "In our test of r²SCAN near 300 K on 7 crystals with such strongly damped phonons, it was typically a factor of 1.4 from the measured value, and mostly too low."}, "notes": ["The crystal is taken as perfectly ordered, and any mixing of its elements on one kind of site, as in a solid solution, would usually lower the conductivity, and greatly if their masses differ widely.", "The conductivity is a mean over directions, for the perfect lattice as it is at 0 K, whether or not that survives to this temperature.", "The force constants were fitted to the forces in 58 randomly displaced supercells, with Born charges found by perturbation theory with r²SCAN.", "The strongest bonds set the cubic forces' share, which says little of a loosely held atom.", "The carriers' medians are weighted by the heat that each mode carries, and that of the free path needn't be the product of the other two. These medians follow whichever modes still carry the heat, so more scattering can raise them.", "Branches are counted from the lowest at each wavevector.", "The phonons' mesh has 273 wavevectors, and a listed mode's share of the heat is that of all its equivalent wavevectors together. The modes nearest Γ also stand for the longer waves that the mesh misses, so their shares, and those of the lowest frequencies, depend on the mesh.", "Tunnelling between branches is in the conductivity, and is left out of the shares of the heat and of the medians.", "An element's sites are numbered in the order in which the structure lists them.", "Wavevectors q are in the reciprocal axes of the conventional cell.", "The values leave out spin–orbit coupling.", "The remaining notes are on the crystal's structure and ground state.", "The gap in r²SCAN+rVV10 is typically 20 to 30% too narrow, by our tests.", "With spin–orbit coupling a gap in r²SCAN+rVV10 is usually too narrow, so it needn't be nearer the real one than the gap without."], "caution": "Some of these results are doubtful; see the notes after them.", "values": {"conductivity_W_per_m_K": 0.65, "conductivity_by_axis_W_per_m_K": {"a": 0.53, "b": 0.92, "c": 0.5}, "isotopically_pure_conductivity_W_per_m_K": 0.65, "conductivity_in_100_nm_grains_W_per_m_K": 0.58, "conductivity_by_axis_within_one_100_nm_grain_W_per_m_K": {"a": 0.46, "b": 0.85, "c": 0.43}, "frequency_below_which_heat_is_carried_in_100_nm_grains_cm-1": {"50%": 36, "90%": 107}, "percent_of_heat_by_the_lowest_three_branches_in_100_nm_grains": 44, "lattice_thermal_diffusivity_mm2_per_s": 0.57, "isochoric_heat_capacity_MJ_per_m3_K": 1.13, "heat_carriers": {"median_free_path_nm": 8.3, "median_speed_km_per_s": 1.5, "median_lifetime_ps": 5.4, "percent_of_heat_capacity_that_carries_half_the_heat": 1.6}, "frequency_below_which_heat_is_carried_cm-1": {"50%": 31, "90%": 97}, "percent_of_heat_by_frequency_cm-1": {"0 to 25": 39, "25 to 50": 34, "50 to 75": 13, "75 to 100": 5, "100 to 125": 2, "125 to 150": 0, "150 to 175": 0, "175 to 200": 0, "200 to 225": 1, "225 to 250": 1, "over 250": 4}, "percent_of_heat_by_branch": {"1": 20, "2": 16, "3": 13, "4": 5, "5": 10, "6": 3, "7 to 72": 33}, "modes_that_carry_the_most_heat": [{"branch": 5, "at": "q = (1/7, 0, 1/3)", "equivalent_wavevectors": 4, "frequency_cm-1": 24, "speed_km_per_s": 2.9, "lifetime_ps": 11, "percent_of_heat": 2.2}, {"branch": 3, "at": "q = (0, 0, 1/3)", "equivalent_wavevectors": 2, "frequency_cm-1": 19, "speed_km_per_s": 2.8, "lifetime_ps": 18, "percent_of_heat": 2.1}, {"branch": 5, "at": "q = (1/7, 1/13, 1/3)", "equivalent_wavevectors": 8, "frequency_cm-1": 30, "speed_km_per_s": 2.8, "lifetime_ps": 6.2, "percent_of_heat": 2.1}, {"branch": 3, "at": "q = (1/7, 0, 0)", "equivalent_wavevectors": 2, "frequency_cm-1": 14, "speed_km_per_s": 2.9, "lifetime_ps": 19, "percent_of_heat": 1.9}, {"branch": 3, "at": "q = (0, 1/13, 0)", "equivalent_wavevectors": 2, "frequency_cm-1": 18, "speed_km_per_s": 3.2, "lifetime_ps": 13, "percent_of_heat": 1.8}, {"branch": 1, "at": "q = (1/7, 1/13, 1/3)", "equivalent_wavevectors": 8, "frequency_cm-1": 16, "speed_km_per_s": 1.7, "lifetime_ps": 15, "percent_of_heat": 1.8}, {"branch": 1, "at": "q = (1/7, 0, 0)", "equivalent_wavevectors": 2, "frequency_cm-1": 9, "speed_km_per_s": 1.8, "lifetime_ps": 46, "percent_of_heat": 1.7}, {"branch": 1, "at": "q = (0, 0, 1/3)", "equivalent_wavevectors": 2, "frequency_cm-1": 11, "speed_km_per_s": 1.8, "lifetime_ps": 34, "percent_of_heat": 1.7}], "heat_capacity_weighted_anharmonic_linewidth_percent_of_frequency": 5.3, "cubic_forces_at_classical_thermal_displacements_percent_of_harmonic": 27, "four_phonon_percent_of_heat_carrying_phonons_scattering": 13, "tunnelling_percent_of_conductivity": 25}, "structure": {"cell": {"a": 9.733, "b": 4.755, "c": 18.842}, "sites": [["Ba", "4c", 0.0188, 0.25, 0.1045], ["Ba", "4c", 0.1441, 0.25, 0.573], ["Ba", "4c", 0.3225, 0.25, 0.7631], ["O", "4c", 0.3669, 0.25, 0.6333], ["Te", "4c", 0.249, 0.25, 0.9523], ["Te", "4c", 0.4201, 0.25, 0.2118]], "relaxed_in": "r²SCAN+rVV10", "starting_structure": "a calculated one from the Alexandria database"}, "ground_state": {"method": "r²SCAN+rVV10", "program": "dft", "energy_above_hull_meV_per_atom": 47, "magnetic_order": "none"}, "notes_on_the_results": {"notes": ["The conductivity would be 13% higher without four-phonon scattering, and 1% lower in the relaxation-time approximation.", "Our own correction for the longest sound waves, which phono3py's mesh samples poorly, gives 9% of the conductivity.", "The grains' walls are taken to scatter every phonon. The conductivity in grains includes 0.16 W/(m K) of tunnelling, which was calculated again with the walls' scattering added to the modes' widths. The values by axis within one grain include tunnelling.", "Tunnelling isn't calculated again for the mean values without four-phonon scattering and with one isotope of each element, but is held at 0.16 W/(m K).", "By the fitted force constants, the lowest optical mode at Γ is 26 cm⁻¹, moving the atoms mostly along a, with 54% of its kinetic energy on Ba (40% on Ba3) and 45% on Te (40% on Te2); and the lowest mode of the waves that double the cell, at q = (0, 0, 1/2), is 16 cm⁻¹, moving the atoms mostly along a, with 60% of its kinetic energy on Ba (23% on Ba3 and 19% on Ba1) and 38% on Te (21% on Te2 and 17% on Te1). Under 40 cm⁻¹ the fit can be off by tens of cm⁻¹, and can hide a weak instability. A mode can be low because its atoms are heavy, so these shares needn't show which atom is held most loosely.", "At 600 K its phonons are strongly damped. Heat then also shifts their frequencies, which is left out, and can change the value by a third or more.", "A separate calculation of its harmonic spectrum, by frozen waves, found no imaginary mode at its own wavevectors.", "The remaining notes are on the crystal's structure and ground state.", "The ground state's band edges weren't searched for again with spin–orbit coupling, so its gap with that may be too wide."]}, "run_times": {"this_property": ["Drawing of randomly displaced supercells: 1 s on 4 vCPUs (Intel Xeon).", "r²SCAN+rVV10 single point, 62 runs: from 12 s (72 atoms, 2 k-points) to 44 s (120 atoms, 2 k-points) on 16 vCPUs, summing to 28 min.", "r²SCAN DFPT permittivity and Born charges with their ground state (24 atoms, 16 k-points, 64-point k-mesh for the density and further k-points of its own for the field's response): 2.5 min on 16 vCPUs (AMD EPYC).", "phono3py and FourPhonon, phonon Boltzmann transport with three-phonon scattering and randomly sampled four-phonon processes, after a fit of force constants to given forces (24 atoms, 273 three-phonon q-points): 4.1 min on 16 vCPUs (Intel Xeon).", "Together these used 9.2 vCPU-hours."]}}